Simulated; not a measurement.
{"formula": "Bi3O5", "space_group": "P-1", "property": "infrared spectrum", "method": {"name": "r²SCAN, from the harmonic vibrations at Γ and the Born charges", "program": "dft", "known_error": "In our tests of r²SCAN on 200 measured infrared and Raman lines of 41 crystals, half of the frequencies were within 1.6% and nine in ten within 7%, soft ones worst, but no intensity was compared with a measurement."}, "notes": ["By symmetry, the optical modes are 21Ag, seen in Raman spectra alone; and 24Au, seen in infrared spectra alone.", "Only a few kinds of bond are examined in naming a mode's motion, so it may also stretch others.", "The lines are at their harmonic, transverse frequencies, and a negative one is imaginary. Stability away from Γ wasn't calculated. Intensities are areas, averaged over directions and for a mole of the formula as it's written. A relative one has the largest as 100, and is null where symmetry forbids the line. Only the main shares of the kinetic energy are given.", "The values leave out spin–orbit coupling.", "The remaining notes are on the crystal's structure and ground state.", "The gap in r²SCAN is typically 20 to 30% too narrow, by our tests."], "caution": "Some of these results are doubtful; see the notes after them.", "structure": {"cell": {"a": 5.748, "b": 6.689, "c": 8.087, "alpha": 69.87, "beta": 89.49, "gamma": 67.78}, "sites": [["Bi", "1a", 0, 0, 0], ["Bi", "1b", 0, 0, 0.5], ["Bi", "2i", 0.2915, 0.4031, 0.1604], ["Bi", "2i", 0.3288, 0.3581, 0.6457], ["O", "2i", 0.0712, 0.3017, 0.9735], ["O", "2i", 0.096, 0.3402, 0.3839], ["O", "2i", 0.1451, -0.0024, 0.768], ["O", "2i", 0.3573, 0.7228, 0.1444], ["O", "2i", 0.3922, 0.6845, 0.5502]], "relaxed_in": "r²SCAN", "starting_structure": "a calculated one from the Alexandria database"}, "values": {"infrared_active_lines": 24, "strongest_line_cm-1": null, "as_calculated_for_the_unstable_structure": {"strongest_line_cm-1": 382, "its_intensity_km_per_mol": 1086, "total_intensity_km_per_mol": 8117, "highest_polar_longitudinal_frequency_cm-1": 594, "lines": [{"frequency_cm-1": -23, "symmetry": "Au", "relative_intensity": 9, "raman_active": false, "kinetic_energy": "Bi 57%, O 43%"}, {"frequency_cm-1": 41, "symmetry": "Au", "relative_intensity": 3, "raman_active": false, "kinetic_energy": "Bi 61%, O 39%"}, {"frequency_cm-1": 48, "symmetry": "Au", "relative_intensity": 4, "raman_active": false, "kinetic_energy": "Bi 89%"}, {"frequency_cm-1": 61, "symmetry": "Au", "relative_intensity": 3, "raman_active": false, "kinetic_energy": "Bi 96%"}, {"frequency_cm-1": 67, "symmetry": "Au", "relative_intensity": 7, "raman_active": false, "kinetic_energy": "Bi 90%"}, {"frequency_cm-1": 67, "symmetry": "Ag", "relative_intensity": null, "raman_active": true, "kinetic_energy": "Bi 89%"}, {"frequency_cm-1": 75, "symmetry": "Ag", "relative_intensity": null, "raman_active": true, "kinetic_energy": "Bi 89%"}, {"frequency_cm-1": 83, "symmetry": "Au", "relative_intensity": 7, "raman_active": false, "kinetic_energy": "Bi 77%, O 23%"}, {"frequency_cm-1": 88, "symmetry": "Ag", "relative_intensity": null, "raman_active": true, "kinetic_energy": "Bi 85%, O 15%"}, {"frequency_cm-1": 99, "symmetry": "Ag", "relative_intensity": null, "raman_active": true, "kinetic_energy": "Bi 55%, O 45%"}, {"frequency_cm-1": 114, "symmetry": "Au", "relative_intensity": 22, "raman_active": false, "kinetic_energy": "Bi 80%, O 20%"}, {"frequency_cm-1": 115, "symmetry": "Ag", "relative_intensity": null, "raman_active": true, "kinetic_energy": "Bi 65%, O 35%"}, {"frequency_cm-1": 120, "symmetry": "Ag", "relative_intensity": null, "raman_active": true, "kinetic_energy": "Bi 76%, O 24%"}, {"frequency_cm-1": 131, "symmetry": "Au", "relative_intensity": 12, "raman_active": false, "kinetic_energy": "Bi 66%, O 34%"}, {"frequency_cm-1": 134, "symmetry": "Ag", "relative_intensity": null, "raman_active": true, "kinetic_energy": "Bi 57%, O 43%"}, {"frequency_cm-1": 138, "symmetry": "Au", "relative_intensity": 26, "raman_active": false, "kinetic_energy": "Bi 76%, O 24%"}, {"frequency_cm-1": 152, "symmetry": "Au", "relative_intensity": 30, "raman_active": false, "kinetic_energy": "O 64%, Bi 36%"}, {"frequency_cm-1": 158, "symmetry": "Ag", "relative_intensity": null, "raman_active": true, "kinetic_energy": "Bi 62%, O 38%"}, {"frequency_cm-1": 176, "symmetry": "Au", "relative_intensity": 44, "raman_active": false, "kinetic_energy": "O 79%, Bi 21%"}, {"frequency_cm-1": 180, "symmetry": "Au", "relative_intensity": 49, "raman_active": false, "kinetic_energy": "O 69%, Bi 31%"}, {"frequency_cm-1": 202, "symmetry": "Au", "relative_intensity": 56, "raman_active": false, "kinetic_energy": "O 73%, Bi 27%"}, {"frequency_cm-1": 204, "symmetry": "Ag", "relative_intensity": null, "raman_active": true, "kinetic_energy": "O 96%"}, {"frequency_cm-1": 231, "symmetry": "Au", "relative_intensity": 10, "raman_active": false, "kinetic_energy": "Bi 51%, O 49%"}, {"frequency_cm-1": 247, "symmetry": "Ag", "relative_intensity": null, "raman_active": true, "kinetic_energy": "O 97%", "motion": "stretches Bi–O"}, {"frequency_cm-1": 256, "symmetry": "Au", "relative_intensity": 62, "raman_active": false, "kinetic_energy": "O 86%"}, {"frequency_cm-1": 265, "symmetry": "Ag", "relative_intensity": null, "raman_active": true, "kinetic_energy": "O 97%"}, {"frequency_cm-1": 269, "symmetry": "Au", "relative_intensity": 9, "raman_active": false, "kinetic_energy": "O 82%, Bi 18%"}, {"frequency_cm-1": 278, "symmetry": "Au", "relative_intensity": 63, "raman_active": false, "kinetic_energy": "O 90%", "motion": "stretches Bi–O"}, {"frequency_cm-1": 284, "symmetry": "Ag", "relative_intensity": null, "raman_active": true, "kinetic_energy": "O 99%"}, {"frequency_cm-1": 298, "symmetry": "Ag", "relative_intensity": null, "raman_active": true, "kinetic_energy": "O 98%"}, {"frequency_cm-1": 318, "symmetry": "Au", "relative_intensity": 71, "raman_active": false, "kinetic_energy": "O 92%", "motion": "stretches Bi–O"}, {"frequency_cm-1": 343, "symmetry": "Ag", "relative_intensity": null, "raman_active": true, "kinetic_energy": "O 97%", "motion": "stretches Bi–O"}, {"frequency_cm-1": 381, "symmetry": "Ag", "relative_intensity": null, "raman_active": true, "kinetic_energy": "O 98%", "motion": "stretches Bi–O"}, {"frequency_cm-1": 382, "symmetry": "Au", "relative_intensity": 100, "raman_active": false, "kinetic_energy": "O 93%", "motion": "stretches Bi–O"}, {"frequency_cm-1": 392, "symmetry": "Ag", "relative_intensity": null, "raman_active": true, "kinetic_energy": "O 99%", "motion": "stretches Bi–O"}, {"frequency_cm-1": 419, "symmetry": "Au", "relative_intensity": 23, "raman_active": false, "kinetic_energy": "O 97%", "motion": "stretches Bi–O"}, {"frequency_cm-1": 449, "symmetry": "Ag", "relative_intensity": null, "raman_active": true, "kinetic_energy": "O 99%", "motion": "stretches Bi–O"}, {"frequency_cm-1": 453, "symmetry": "Au", "relative_intensity": 11, "raman_active": false, "kinetic_energy": "O 97%", "motion": "stretches Bi–O"}, {"frequency_cm-1": 491, "symmetry": "Ag", "relative_intensity": null, "raman_active": true, "kinetic_energy": "O 99%", "motion": "stretches Bi–O"}, {"frequency_cm-1": 496, "symmetry": "Au", "relative_intensity": 71, "raman_active": false, "kinetic_energy": "O 96%", "motion": "stretches Bi–O"}, {"frequency_cm-1": 514, "symmetry": "Au", "relative_intensity": 47, "raman_active": false, "kinetic_energy": "O 91%", "motion": "stretches Bi–O"}, {"frequency_cm-1": 530, "symmetry": "Au", "relative_intensity": 9, "raman_active": false, "kinetic_energy": "O 98%", "motion": "stretches Bi–O"}, {"frequency_cm-1": 534, "symmetry": "Ag", "relative_intensity": null, "raman_active": true, "kinetic_energy": "O 99%", "motion": "stretches Bi–O"}, {"frequency_cm-1": 564, "symmetry": "Ag", "relative_intensity": null, "raman_active": true, "kinetic_energy": "O 99%", "motion": "stretches Bi–O"}, {"frequency_cm-1": 598, "symmetry": "Ag", "relative_intensity": null, "raman_active": true, "kinetic_energy": "O 99%", "motion": "stretches Bi–O"}]}}, "ground_state": {"method": "r²SCAN", "program": "dft", "energy_above_hull_meV_per_atom": 64, "magnetic_order": "none"}, "notes_on_the_results": {"notes": ["No line or strength counts as a value, since the structure is unstable.", "The Born charges, as means over directions and each element's atoms, are 4.44 for Bi and −2.66 for O. A line's dipole needn't follow from the mean Born charges, since their principal values run from 3.02 to 6.69 for Bi and from −4.04 to −1.35 for O.", "An imaginary frequency means that in r²SCAN the crystal would distort along that vibration. Moving the atoms along the vibration at 23i cm⁻¹ would lower the space group to P1."]}, "run_times": {"this_property": ["r²SCAN DFPT Γ-point phonons, permittivity and Born charges with their ground state (16 atoms, 60 k-points, further k-points of its own for the field's response): 66 s on 16 vCPUs (AMD EPYC).", "r²SCAN DFPT Γ-point phonons with their ground state (16 atoms, 240 k-points): 2.1 min on 16 vCPUs (AMD EPYC).", "Together these used 52 vCPU-minutes."]}}